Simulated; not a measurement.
{"series": "HCOOH* → CHOH* + O* on Ru(10-15)", "what_changes": "the layer that covers the face", "about": "These values are gathered from the members' own records, and the series may have further members that aren't given here. A pair of members is compared in the methods that have both. The methods disagree on it if two put it in opposite orders, each by more than any stated margin, and it's otherwise too close to tell if one is within that margin. Signs are counted likewise. A percentage is null where the mean size is within the margin. Agreement between methods doesn't show that they're right.", "quantities": [{"quantity": "the top above the free molecule, in eV", "methods_and_checks": ["Plane-wave PAW DFT. rev-vdW-DF2 made the structures and vibrations, from starts that learned potentials proposed, and r²SCAN+rVV10, optB88-vdW and RPBE are single points on those structures. optB88-vdW is close kin to rev-vdW-DF2, so their agreement shows little. RPBE has no dispersion, so it binds large fragments too weakly, to the slab and to each other. A star marks what is adsorbed. Energies are electronic, with no zero-point energy unless they say so. PET-MAD ran with D3 dispersion. A covered cell keeps its whole layer, and no barrier to getting through that is counted. Against 15 barriers of small molecules on Ru, Rh, Ir and NiAl, derived from measurements (three are those of functionals that match molecular beams, one of them RPBE), the mean absolute error was 0.41 eV (46% of the mean size) in rev-vdW-DF2, 0.50 (55%) in r²SCAN+rVV10, 0.35 (39%) in optB88-vdW and 0.16 (18%) in RPBE. On average rev-vdW-DF2 put the 7 from the gas 0.56 eV (77%) too low, the 5 splittings on the surface 0.29 eV (31%) too low and the 3 recombinations 0.28 eV (22%) too high. In rev-vdW-DF2, 29 differences between them of over 0.2 eV (0.87 on average) were 58% off, and 86% had the right sign. So rev-vdW-DF2 missed our pass mark (0.2 eV and 25%, with differences under 50% off and 85% right in sign). RPBE met it. Trends between faces are barely tested. No measured case had a halogen, a precursor or a large ligand, or was on Mo or a silicide. That check is of clean faces. Among spectators only two values were checked, water's binding among O on Ru and CO's barrier to burning among O on Rh (with 0.44 of a layer, against the measured 0.5), and the mean absolute error was 0.18 eV (20% of the mean size) in rev-vdW-DF2, 0.33 (37%) in r²SCAN+rVV10, 0.18 (21%) in optB88-vdW and 0.27 (30%) in RPBE. These are too few for a pass."], "members": [{"member": "none", "rev-vdW-DF2": -0.56, "r²SCAN+rVV10": -0.74, "optB88-vdW": -0.55, "RPBE": 0.35}, {"member": "cymene*, 1 in the cell, or 0.6 a nm² (cymene is p-cymene, C10H14)", "note": "Its own record lists doubts.", "rev-vdW-DF2": -0.48, "r²SCAN+rVV10": -0.64, "optB88-vdW": -0.5, "RPBE": 0.39}, {"member": "chd*, 2 in the cell, or 1.2 a nm² (chd is 1,3-cyclohexadiene, C6H8)", "note": "Its own record lists doubts.", "rev-vdW-DF2": -0.47, "r²SCAN+rVV10": -0.64, "optB88-vdW": -0.48, "RPBE": 0.38}, {"member": "dmbd*, 2 in the cell, or 1.2 a nm² (dmbd is 2,3-dimethylbutadiene, C6H10)", "note": "Its own record lists doubts.", "rev-vdW-DF2": -0.57, "r²SCAN+rVV10": -0.74, "optB88-vdW": -0.61, "RPBE": 0.26}, {"member": "dmpd*, 2 in the cell, or 1.2 a nm² (dmpd is 2,4-dimethylpentadienyl, C7H11)", "note": "Its own record lists doubts.", "rev-vdW-DF2": -0.42, "r²SCAN+rVV10": -0.56, "optB88-vdW": -0.49, "RPBE": 0.38}, {"member": "(Cp)*, 3 in the cell, or 1.8 a nm² (Cp is cyclopentadienyl, C5H5)", "note": "Its own record lists doubts.", "rev-vdW-DF2": -0.43, "r²SCAN+rVV10": -0.6, "optB88-vdW": -0.43, "RPBE": 0.47}, {"member": "(EtCp)*, 3 in the cell, or 1.8 a nm² (EtCp is ethylcyclopentadienyl, C7H9)", "note": "Its own record lists doubts.", "rev-vdW-DF2": -0.48, "r²SCAN+rVV10": -0.62, "optB88-vdW": -0.51, "RPBE": 0.64}, {"member": "PhEt*, 3 in the cell, or 1.8 a nm² (PhEt is ethylbenzene, C8H10)", "note": "Its own record lists doubts.", "rev-vdW-DF2": -0.49, "r²SCAN+rVV10": -0.67, "optB88-vdW": -0.53, "RPBE": 0.59}, {"member": "acac*, 3 in the cell, or 1.8 a nm² (acac is acetylacetonate, C5H7O2)", "note": "Its own record lists doubts.", "rev-vdW-DF2": -0.75, "r²SCAN+rVV10": -1.01, "optB88-vdW": -0.66, "RPBE": 0.67}, {"member": "tmm*, 3 in the cell, or 2.2 a nm² (tmm is trimethylenemethane, C4H6)", "note": "Its own record lists doubts.", "rev-vdW-DF2": -0.49, "r²SCAN+rVV10": -0.65, "optB88-vdW": -0.55, "RPBE": 0.34}, {"member": "Me-amd*, 4 in the cell, or 2.4 a nm² (Me-amd is N,N'-dimethylacetamidinate, C4H9N2)", "note": "Its own record lists doubts.", "rev-vdW-DF2": -0.19, "r²SCAN+rVV10": -0.39, "optB88-vdW": -0.17, "RPBE": 1.51}, {"member": "C2H5*, 8 in the cell, or 5.9 a nm²", "note": "Its own record lists doubts. ", "rev-vdW-DF2": 0.55, "r²SCAN+rVV10": 0.33, "optB88-vdW": 0.57, "RPBE": 2.08}, {"member": "CO*, 12 in the cell, or 8.9 a nm²", "note": "Its own record lists doubts. ", "rev-vdW-DF2": 0.37, "r²SCAN+rVV10": 0.01, "optB88-vdW": 0.56, "RPBE": 2.15}, {"member": "O*, 12 in the cell, or 8.9 a nm²", "note": "Its own record lists doubts. ", "rev-vdW-DF2": 0.6, "r²SCAN+rVV10": 0.64, "optB88-vdW": 0.47, "RPBE": 1.38}], "agreement": {"margin": 0.05, "all methods but RPBE": {"on_each_member's_sign": {"agree": 13, "disagree": 0, "too_close_to_tell": 1}, "on_each_pair's_order": {"agree": 63, "disagree": 2, "too_close_to_tell": 26}}, "all methods": {"on_each_member's_sign": {"agree": 2, "disagree": 11, "too_close_to_tell": 1}, "on_each_pair's_order": {"agree": 50, "disagree": 16, "too_close_to_tell": 25}}, "r²SCAN+rVV10 against rev-vdW-DF2": {"on_each_member's_sign": {"agree": 13, "disagree": 0, "too_close_to_tell": 1}, "on_each_pair's_order": {"agree": 73, "disagree": 0, "too_close_to_tell": 18}, "mean_difference": -0.176, "mean_absolute_difference_as_percent_of_the_mean_size": 37.2, "mean_absolute_difference_in_changes_between_members_as_percent_of_their_mean_size": 18.7}, "optB88-vdW against rev-vdW-DF2": {"on_each_member's_sign": {"agree": 14, "disagree": 0}, "on_each_pair's_order": {"agree": 64, "disagree": 1, "too_close_to_tell": 26}, "mean_difference": -0.005, "mean_absolute_difference_as_percent_of_the_mean_size": 10.7, "mean_absolute_difference_in_changes_between_members_as_percent_of_their_mean_size": 18.1}, "RPBE against rev-vdW-DF2": {"on_each_member's_sign": {"agree": 3, "disagree": 11}, "on_each_pair's_order": {"agree": 53, "disagree": 14, "too_close_to_tell": 24}, "mean_difference": 1.1, "mean_absolute_difference_as_percent_of_the_mean_size": 224.8, "mean_absolute_difference_in_changes_between_members_as_percent_of_their_mean_size": 86.5}}}]}